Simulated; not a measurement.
{"conductor": "Os (hcp)", "boundary": "(30-31)[1-210] symmetric tilt boundary", "disorientation_deg": 21, "series": ["The resistance of grain boundaries in Os (hcp): symmetric tilt about [1-210]", "The resistance of grain boundaries in Os (hcp): twins by 180° about the boundary's normal", "The resistance of the (30-31)[1-210] symmetric tilt boundary in hcp conductors"], "method": "Landauer transmission at zero bias between two semi-infinite perfect crystals, from plane-wave PAW DFT in our DFT code, in r²SCAN, PBEsol, LAK (the meta-GGA of Lebeda, Aschebrock and Kümmel) and PBEsol+SOC (with spin–orbit coupling), all on one structure. The junction's potential comes from a slab of 138 atoms, with about 15 Å or more of each crystal, k-points that span 38 Å or more, a Gaussian smearing of 0.1 eV and no search for lower electronic states. Each crystal's potential comes from a bulk run of its own. The plane waves fade out smoothly around 540 eV in r²SCAN, 330 eV in PBEsol, 570 eV in LAK and 330 eV in PBEsol+SOC. The conductance per area, G, is averaged over the electrons' energies at 300 K, with the atoms at rest, and is summed over 465 inequivalent k-points in r²SCAN, which the program refined. With G₁ and G₂ the perfect crystals' ballistic conductances, the specific resistance is 1/G − (1/G₁ + 1/G₂)/2, a formula that takes the arriving electrons' directions to be randomised. 1 fΩ m² is 10⁻¹⁵ Ω m². In r²SCAN, PBEsol, LAK and PBEsol+SOC we left out the program's second self-consistent run, at 300 K and on refined k-points.", "structure_found_by": "The clean boundary is flat, ordered and at 0 K. 3,695 trials on interatomic potentials, ranked by the learned potential PET-MAD, proposed its forms. r²SCAN relaxed the best in a periodic bicrystal, whose boundaries are about 12 Å apart, and this is the lowest that ended soundly, or the simplest that ties with it. It was then set between two perfect crystals at r²SCAN's lattice, which were held at the offset of that bicrystal's grains, and r²SCAN relaxed the 24 Å between them again, in a slab with about 7 Å or more of each.", "tests": "On 15 ordered grain boundaries in 11 conductors, 25 Å of each crystal in the slab changed the resistance by at most 0.5%. Relaxing a region about 10 Å thicker around each of those boundaries changed its resistance by at most 2%. As a second code, SIESTA with TBtrans repeated 200 of our smaller ordered boundaries in PBEsol, on the same structures and by the same formula. Of those, 95 had a guest, and 183 were drawn at random. It gave no result on 2 more. Our DFT code's whole resistance differed from SIESTA's by a median 1.3%, and by at most 20%.", "lab_check": "This method missed its lab check. As a share of what measured polycrystals show for each boundary crossed, which is itself uncertain by up to twofold, the median resistance of clean coincidence boundaries was about 90% in Al, 20% in Cu and 20% in Ni. Against less certain measurements it was about 50% in Au and 80% in Mo. Aluminium's coherent twin resisted 9 times as much as in its one measurement, in each of two programs. Earlier studies by this method missed too, as real boundaries in bulk metals resisted more than the calculated ones.", "doubts": ["Some of these results are doubtful; see the notes after them."], "results": {"r²SCAN": {"specific_resistance_fOhm_m2": 1.08, "conductance_per_fOhm_m2": 0.5171, "perfect_crystal's_ballistic_conductance_per_fOhm_m2": 1.18, "percent_of_channels_reflected": 56.0, "program's_estimate_of_the_k_sum's_error_in_the_conductance_percent": 0.7}, "PBEsol": {"specific_resistance_fOhm_m2": 1.06, "conductance_per_fOhm_m2": 0.5242, "perfect_crystal's_ballistic_conductance_per_fOhm_m2": 1.19, "percent_of_channels_reflected": 55.8, "program's_estimate_of_the_k_sum's_error_in_the_conductance_percent": 0.6}, "LAK": {"specific_resistance_fOhm_m2": 1.17, "conductance_per_fOhm_m2": 0.4864, "perfect_crystal's_ballistic_conductance_per_fOhm_m2": 1.13, "percent_of_channels_reflected": 57.0, "program's_estimate_of_the_k_sum's_error_in_the_conductance_percent": 0.6}, "PBEsol+SOC": {"specific_resistance_fOhm_m2": 1.12, "conductance_per_fOhm_m2": 0.4987, "perfect_crystal's_ballistic_conductance_per_fOhm_m2": 1.13, "percent_of_channels_reflected": 55.9, "program's_estimate_of_the_k_sum's_error_in_the_conductance_percent": 0.8}}, "range_across_methods_as_percent_of_their_mean": 9.7, "resistivity_that_one_such_boundary_across_a_line_every_10_nm_would_add_uOhm_cm": {"r²SCAN": 10.8, "PBEsol": 10.6, "LAK": 11.7, "PBEsol+SOC": 11.2}, "copper_calculated_likewise": {"boundary": "Σ5 (210)[001] symmetric tilt boundary", "specific_resistance_fOhm_m2": {"r²SCAN": 0.142, "PBEsol": 0.14, "LAK": 0.146}, "this_boundary's_over_that": {"r²SCAN": 7.6, "PBEsol": 7.6, "LAK": 8.0}}, "the_boundary": {"about": "In r²SCAN, for the clean boundary in the periodic bicrystal. A bond joins atoms within 3.28 Å. An atom is disturbed if its neighbours lie, as a root mean square, over a tenth of the shortest bond from their places in either grain.", "lattice_constants_A": [2.738, 2.738, 4.318], "energy_J_m2": 2.16, "excess_volume_A3_per_A2": 0.2, "repeat's_area_A2": 36.1, "the_boundary's_plane_is": "no mirror or glide plane", "disturbed_atoms_per_nm2": 30.5, "net_bonds_missing_per_nm2": 13.9, "shortest_distances_A": {"bicrystal": {"Os–Os": 2.4}, "bulk": {"Os–Os": 2.68}}}, "its_electrons": {"method": "r²SCAN", "percent_reflected_at_0.15_eV_below_the_Fermi_level_at_it_and_0.15_eV_above": [57, 56, 54], "least_and_most_Bader_charge_e": {"between_the_crystals": {"Os": [-0.04, 0.05]}, "in_the_lower_crystal": {"Os": 0.0}}}, "structure": {"repeat_in_the_plane_A": [[2.738, 0.0, 0.0], [-1.369, 13.1679, 0.0]], "lower_crystal": {"fills_the_heights_below_A": 0.031, "vectors_A": [[-2.738, 0.0, 0.0], [-1.369, -13.1679, 0.0], [0.0, -4.247, 0.7775]], "atoms_A": [["Os", 1.369, 1.473, 6.056], ["Os", 2.738, 3.739, 6.445]]}, "atoms_between_A": [["Os", 0.0, 11.378, 0.222], ["Os", 1.369, 4.864, 0.62], ["Os", 0.0, 7.125, 0.994], ["Os", 1.369, 0.619, 1.387], ["Os", 0.0, 2.882, 1.782], ["Os", 0.0, 9.532, 2.151], ["Os", 1.369, 11.802, 2.546], ["Os", 0.0, 5.286, 2.951], ["Os", 1.369, 7.55, 3.328], ["Os", 0.0, 1.048, 3.725], ["Os", 1.369, 3.314, 4.128], ["Os", 1.369, 9.958, 4.48], ["Os", 0.0, 12.23, 4.87], ["Os", 1.369, 5.709, 5.288], ["Os", 0.0, 7.964, 5.641], ["Os", 1.369, 1.478, 6.057], ["Os", 0.0, 3.74, 6.475], ["Os", 0.0, 10.382, 6.782], ["Os", 1.369, 12.657, 7.182], ["Os", 0.0, 6.125, 7.663], ["Os", 1.369, 8.389, 7.96], ["Os", 0.0, 1.914, 8.422], ["Os", 1.369, 4.17, 8.835], ["Os", 1.369, 10.828, 9.113], ["Os", 0.0, 13.072, 9.504], ["Os", 1.369, 6.522, 10.01], ["Os", 0.0, 8.83, 10.153], ["Os", 1.369, 2.365, 10.757], ["Os", 0.0, 4.548, 11.265], ["Os", 0.0, 11.177, 11.418], ["Os", 0.0, 0.377, 11.725], ["Os", 0.0, 8.398, 12.507], ["Os", 1.369, 6.191, 12.821], ["Os", 0.0, 12.489, 13.583], ["Os", 1.369, 3.622, 13.689], ["Os", 1.369, 10.251, 13.72], ["Os", 0.0, 1.407, 14.395], ["Os", 1.369, 7.876, 14.876], ["Os", 0.0, 5.546, 15.032], ["Os", 1.369, 12.101, 15.756], ["Os", 0.0, 9.831, 16.043], ["Os", 0.0, 3.238, 16.268], ["Os", 1.369, 0.985, 16.721], ["Os", 0.0, 7.425, 17.131], ["Os", 1.369, 5.171, 17.48], ["Os", 0.0, 11.684, 17.999], ["Os", 1.369, 9.404, 18.347], ["Os", 1.369, 2.785, 18.64], ["Os", 0.0, 0.525, 19.091], ["Os", 1.369, 7.009, 19.48], ["Os", 0.0, 4.752, 19.827], ["Os", 1.369, 11.261, 20.282], ["Os", 0.0, 8.988, 20.661], ["Os", 0.0, 2.355, 21.006], ["Os", 1.369, 0.086, 21.421], ["Os", 0.0, 6.583, 21.8], ["Os", 1.369, 4.326, 22.182], ["Os", 0.0, 10.837, 22.6], ["Os", 1.369, 8.569, 22.973], ["Os", 1.369, 1.923, 23.349]], "upper_crystal": {"fills_the_heights_above_A": 23.55, "vectors_A": [[2.738, 0.0, 0.0], [1.369, 13.1679, 0.0], [0.0, 4.247, 0.7775]], "atoms_A": [["Os", 0.0, 11.695, 17.914], ["Os", -1.369, 9.429, 18.303]]}}, "notes_on_the_results": {"doubts": ["In the transmission's longer slab r²SCAN leaves a force of 0.15 eV/Å on a relaxed atom."]}, "run_times": ["r²SCAN relaxation between two leads, in our DFT code (96 atoms): 251 s on 32 vCPUs (Intel Xeon).", "r²SCAN transmission in our DFT code (138 atoms): 128 s on one H100.", "PBEsol transmission in our DFT code (138 atoms): 110 s on one H100.", "LAK transmission in our DFT code (138 atoms): 159 s on one H100.", "PBEsol+SOC transmission in our DFT code (138 atoms): 561 s on one H100."]}